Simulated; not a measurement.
{"formula": "MoSi2O6", "space_group": "C2/c", "property": "band gap and magnetic moments under pressure", "method": {"name": "r²SCAN+U (U = 2.7 eV on Mo), from cells of slightly less and more volume with the shape and atoms relaxed, at 0 K", "program": "dft", "known_error": "In our tests of r²SCAN on nine mostly stiff crystals without moments, the gap's dE/d ln V was on average 1.0 eV from the measured one and its dE/dP 7 meV per GPa, though a soft crystal's error per GPa can be many times that, and those tests say nothing of a magnet's slopes."}, "notes": ["The remaining notes are on the crystal's structure and ground state.", "The gap in r²SCAN+U may be too narrow, but a U on Mo or W can also open a gap in a crystal that is really a metal.", "r²SCAN+U can choose the wrong magnetic order, or give one to a crystal that really has none."], "caution": "Some of these results are doubtful; see the notes after them.", "structure": {"cell": {"a": 9.721, "b": 9.066, "c": 5.367, "beta": 110.74}, "sites": [["Mo", "4e", 0, 0.107, 0.25], ["Si", "8f", 0.1939, 0.4188, 0.2473], ["O", "8f", 0.1233, 0.0643, 0.6337], ["O", "8f", 0.1399, 0.2508, 0.2092], ["O", "8f", 0.1386, 0.498, 0.4642]], "relaxed_in": "r²SCAN+U (U = 2.7 eV on Mo)", "starting_structure": "a calculated one from the Alexandria database"}, "values": {"gap_slope_with_pressure_meV_per_GPa": null, "gap_slope_with_log_volume_eV": null, "least_direct_gap_slope_with_log_volume_eV": null, "log_moment_slope_with_log_volume": 0.1, "hydrostatic_bulk_modulus_GPa": 110}, "ground_state": {"method": "r²SCAN+U", "program": "dft", "energy_above_hull_meV_per_atom": 85, "band_gap_eV": 1.45, "magnetic_order": "ferromagnetic", "kind_of_order_is_decided_in_this_method": false}, "notes_on_the_results": {"notes": ["With 2% less and more volume (steps of 0.02 in ln V), and the shape and atoms relaxed, in the same magnetic order, the pressure changes by +2.27 and −2.14 GPa, which is a bulk modulus of 110 GPa. Each 1% of volume changes a by 0.36%, b by 0.32% and c by 0.29%, and the angles too.", "The r²SCAN+U gap changes by +10 meV when squeezed and by +2 meV when stretched. Those make no single slope. The squeezed side alone gives a dE/d ln V of −0.48 eV and the stretched side 0.08, and neither counts as a result.", "The least direct gap changes by +13 meV when squeezed and by −2 meV when stretched. Those make no single slope. The squeezed side alone gives a dE/d ln V of −0.67 eV and the stretched side −0.10, and neither counts as a result.", "The integral of the spin density's size, which is 0.23 μB per atom, changes by −0.19% when squeezed and by +0.21% when stretched, so d ln m/d ln V is 0.10. The net moment doesn't change.", "Its elastic constants didn't settle whether the structure is mechanically stable, and these results are for it with its symmetry kept.", "The remaining notes are on the crystal's structure and ground state.", "Started from a learned potential's guess instead, DFT relaxes the crystal into another form, with space group C2/c and 11.98 Å³ per atom, which is 5 meV per atom lower.", "Another structure of this formula, one from the Materials Project in space group C2/c too but with its atoms arranged differently, lies 5 meV per atom below the crystal.", "A U works against bonds between atoms of Mo or W, and favours moments in their place: in our tests with r²SCAN, it removed the pairs of MoO₂'s measured structure, and took the real La₂Mo₂O₇ from 9 to 67 meV per atom above the hull. Here such atoms have moments and lie near enough to bond, so those moments, the structure and any gap may be false, and the crystal may seem more stable than it is."]}, "run_times": {"this_property": ["r²SCAN+U relaxation in a fixed cell, 9 runs (18 atoms, 175 k-points, spin-polarised): from 25 s (3 steps) to 46 s (5 steps) on 16 vCPUs (AMD EPYC), summing to 5.1 min.", "r²SCAN+U single point with band energies, 3 runs (18 atoms, 175 k-points, spin-polarised): from 16 s to 20 s (both of those: bands at 63 k-points) on 16 vCPUs (AMD EPYC), summing to 54 s.", "Together these used 96 vCPU-minutes."]}}